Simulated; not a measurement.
{"formula": "LaCoIn5", "space_group": "P4/mmm", "property": "surface energy and work function", "of": {"face": "(1 0 0)", "termination": "half a plane of In, with LaCoIn2 at 2.32 Å beneath it as cut"}, "method": {"name": "r²SCAN on a slab", "program": "dft", "known_error": "In our r²SCAN tests on four faces of Fe and Ni, work functions were 0.25 to 1.0 eV too low, and Fe's mean surface energy matched measurement; other magnets' are untested."}, "notes": ["The slab was started in the crystal's magnetic order, and no other was tried at the face.", "The surface stress is rough: in our test on one face of a metal, it went from 0.8 to 1.9 N/m with the mesh and the thickness.", "The moments are sizes, for each element's outermost atoms, however deep those lie. Each is within a sphere whose radius is about 0.4 of its atom's shortest bond, so a change in that bond at the face changes the value by that alone.", "The cut leaves half of one plane on each side, and a face that ends in a whole plane can have very different values.", "The cut breaks 25.4 In–In (2.87 to 3.33 Å), 11.3 La–In (3.28 to 3.33 Å) and 5.6 Co–In (2.73 Å) bonds per nm², for the two new faces together.", "The slab is bare and stoichiometric. A learned potential (PET-OMat) chose its cut and starting positions, from which r²SCAN relaxed it. A reconstruction may have been missed, and no other thickness was tried.", "The remaining notes are on the crystal's structure and ground state.", "r²SCAN puts the magnetic metals Cr, Fe and Co too low in energy beside many of their compounds, so one that has been made can seem unstable, most of all where that element is among its competing phases."], "caution": "The crystal's structure or ground state is in some doubt; see the notes after the results.", "structure": {"cell": {"a": 4.644, "c": 7.643}, "sites": [["La", "1a", 0, 0, 0], ["Co", "1b", 0, 0, 0.5], ["In", "1c", 0.5, 0.5, 0], ["In", "4i", 0, 0.5, 0.3124]], "relaxed_in": "r²SCAN", "starting_structure": "a calculated one from the Materials Project", "slab": {"atoms": 42, "thickness_A": 13.9, "surface_cell": {"a": 8.94, "b": 8.94, "gamma": 117.4}}}, "values": {"surface_energy_J_per_m2": 0.93, "work_function_eV": 4.02, "tensile_surface_stress_averaged_over_directions_N_per_m": 0.8, "outer_atoms_move_out_from_slab_middle_A": {"In": {"least": -0.21, "greatest": 0.14}}, "moment_within_spheres_of_topmost_atoms_μB": {"Co": 1.34}, "their_moment_within_spheres_in_the_crystal_μB": {"Co": 0.89}}, "ground_state": {"method": "r²SCAN", "program": "dft", "energy_above_hull_meV_per_atom": 16, "magnetic_order": "antiferromagnetic"}, "notes_on_the_results": {"notes": ["Another cut of this face gives 0.86 J/m², as the mean of its two sides.", "The remaining notes are on the crystal's structure and ground state.", "Only some starts reach its moments, and DFT often gives such a metal moments that the real one lacks, so this one's may not be real."]}, "run_times": {"this_property": ["The learned potential PET-OMat, first guess at the structure, which DFT may not use (14 atoms): 10 s on 4 vCPUs (AMD EPYC).", "The learned potential PET-OMat, screening and relaxations of candidate slabs, 4 runs (at most 96 atoms): from 33 s (1 face) to 3.0 min (12 faces) on 16 vCPUs, summing to 4.9 min.", "r²SCAN relaxation in a fixed cell, 5 runs (spin-polarised, cell with vacuum): from 76 s (28 atoms, 36 k-points, 5 steps) to 4.6 min (42 atoms, 20 k-points, 7 steps) on 16 vCPUs (AMD EPYC), summing to 15 min.", "r²SCAN single point, 8 runs (spin-polarised): from 28 s (14 atoms, 9×9×9 k-mesh) to 3.9 min (42 atoms, 49 k-points, cell with vacuum) on 16 vCPUs (AMD EPYC), summing to 18 min.", "Together these used 10 vCPU-hours.", "These runs were for 5 cuts of its faces together."]}}